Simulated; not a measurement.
{"formula": "MnNi3Al2", "space_group": "P-3m1", "property": "electric field gradients and quadrupole couplings", "method": {"name": "r²SCAN", "program": "our DFT code", "known_error": "In our tests on 74 crystals, none a known magnet or with a U, 83 quadrupole couplings lay typically 10% from the measured ones, but small ones can be far off, and in four salts with nearly degenerate d orbitals Fe's Mössbauer splittings were mostly 1.6 to 3 times too large."}, "notes": ["The gradients are for atoms at rest. Vzz is the tensor's principal value of largest size. A coupling is the size of eQVzz/h, for the isotope's tabulated quadrupole moment Q (Stone, IAEA, INDC(NDS)-0833, 2021). A site's number counts its element's sites in the structure's order.", "The gradients are those of the magnetic state, whose order, uneven filling of the orbitals or slight distortion can give a site a gradient or an asymmetry that the structure's symmetry forbids. Where it makes a site's atoms differ, the largest is given. An NQR line leaves out the hyperfine field of that order, which would split it.", "The remaining notes are on the crystal's structure and ground state.", "r²SCAN can give a metal moments that are too large, or that the real one lacks, and can choose the wrong order."], "caution": "Some of these results are doubtful; see the notes after them.", "structure": {"cell": {"a": 4.056, "c": 5.006}, "sites": [["Mn", "1a", 0, 0, 0], ["Ni", "1b", 0, 0, 0.5], ["Ni", "2d", "1/3", "2/3", 0.1705], ["Al", "2d", "1/3", "2/3", 0.6708]], "relaxed_in": "r²SCAN", "starting_structure": "a calculated one from the Alexandria database"}, "values": {"sites": {"Mn": {"Vzz_1e21_V_per_m2": -0.62, "asymmetry": 0.0, "isotope": "55Mn", "quadrupole_coupling_size_MHz": 4.93, "highest_NQR_line_MHz": 1.48}, "Ni1": {"Vzz_1e21_V_per_m2": -1.66, "asymmetry": 0.0, "isotope": "61Ni", "quadrupole_coupling_size_MHz": 6.49, "highest_NQR_line_MHz": 3.25}, "Ni2": {"Vzz_1e21_V_per_m2": 1.12, "asymmetry": 0.0, "isotope": "61Ni", "quadrupole_coupling_size_MHz": 4.37, "highest_NQR_line_MHz": 2.19}, "Al": {"Vzz_1e21_V_per_m2": 0.4, "asymmetry": 0.0, "Vzz_axis": "along c (towards a neighbouring Ni)", "isotope": "27Al", "quadrupole_coupling_size_MHz": 1.42, "highest_NQR_line_MHz": 0.427}}}, "ground_state": {"method": "r²SCAN", "program": "our DFT code", "energy_above_hull_meV_per_atom": 10, "magnetic_order": "antiferromagnetic"}, "notes_on_the_results": {"notes": ["By Löwdin's projections, Al's p orbital along the axis of Vzz holds 0.88 electrons, and the two across it 0.90 each on average. These counts move charge from anions to cations, so they compare only between sites with like neighbours, and to about 0.03 electron. In our tests an imbalance of under 0.2 electron followed the gradient poorly.", "The gradient at Ni1 and Ni2 is less sure than the known error says. In our repeats of gradients over 0.3 × 10²¹ V/m² that passed our other checks, our DFT code's and VASP's sizes differed by over a quarter at 17 of 48 sites of Ni and 12 of 44 of Ir, against 4% of all others.", "At Mn, Ni1 and Ni2, a coarser mesh of k-points may change the gradient by up to a quarter, or by 0.04 × 10²¹ V/m² where it is small."]}, "run_times": {"this_property": ["Our DFT code, r²SCAN single point with electric field gradients, 2 runs (12 atoms, spin-polarised): 12 s (576 k-points) and 63 s (1,701 k-points) on 16 vCPUs (AMD EPYC).", "Our DFT code, r²SCAN single point (12 atoms, 576 k-points, spin-polarised): 24 s on 16 vCPUs (AMD EPYC).", "Together these used 26 vCPU-minutes."]}}